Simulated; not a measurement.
{"formula": "Ca2ZnFeSi4O12", "space_group": "C2", "property": "effective masses", "method": {"name": "r²SCAN+U without spin–orbit coupling or phonons, as the bare bands' conductivity masses, averaged over each edge's carriers at 300 K", "program": "The DFT code and BoltzTraP2 26.3.1"}, "notes": ["A carrier's mass is the harmonic mean over directions.", "The distance to the next band is the least at one k-point, among the states within 0.1 eV of the edge.", "The moments are held in their order, which a real crystal may have lost at 300 K. Another order, even of nearly the same energy, can halve or double a heavy mass.", "Values are capped at 50 mₑ. A heavier mass is only rough, and the interpolation's noise can make it far too light.", "These masses can depend strongly on the U, and with the same U two codes differed by a quarter in one of our tests. Real carriers in such a crystal may hop as small polarons, which are left out.", "The remaining notes are on the crystal's structure and ground state.", "In our tests on oxides, the gap in r²SCAN with a U missed measured ones by 0.5 eV on average, and was about as often too wide as too narrow.", "r²SCAN+U can choose the wrong magnetic order, or give one to a crystal that really has none."], "caution": "Some of these results are doubtful; see the notes after them.", "structure": {"cell": {"a": 9.825, "b": 8.993, "c": 5.261, "beta": 105.33}, "sites": [["Ca", "2a", 0, 0, 0], ["Ca", "2b", 0, 0.5988, 0.5], ["Zn", "2a", 0, 0.3922, 0], ["Fe", "2b", 0, 0.2059, 0.5], ["Si", "4c", 0.2124, 0.705, 0.0168], ["Si", "4c", 0.2131, 0.89, 0.5185], ["O", "4c", 0.1174, 0.3891, 0.3956], ["O", "4c", 0.1186, 0.2093, 0.9032], ["O", "4c", 0.138, 0.5495, 0.9254], ["O", "4c", 0.1377, 0.0445, 0.427], ["O", "4c", 0.1491, 0.8165, 0.7543], ["O", "4c", 0.1509, 0.7782, 0.2561]], "relaxed_in": "r²SCAN+U (U = 2.5 eV on Fe)", "starting_structure": "a calculated one from the Materials Project"}, "values": {"electron_mass_mₑ": 0.44, "electron_masses_by_direction_mₑ": {"along [10−1]": 0.42, "along b": 0.44, "at 23° from the normal to the ab plane": 0.45}, "electron_density_of_states_mass_mₑ": 0.43, "effective_density_of_conduction_states_at_300_K_per_cm3": 7.1e+18, "distance_to_the_next_conduction_band_of_its_spin_eV": 0.33, "hole_mass_mₑ": "over 50", "hole_masses_by_direction_mₑ": {"at 4° from c": "over 50", "along b": "over 50", "at 4° from the normal to the bc plane": "over 50"}, "hole_density_of_states_mass_mₑ": 26, "effective_density_of_valence_states_at_300_K_per_cm3": 3.3e+21, "distance_to_the_next_valence_band_of_its_spin_eV": 1.36}, "ground_state": {"method": "r²SCAN+U", "program": "dft", "energy_above_hull_meV_per_atom": 6, "magnetic_order": "antiferromagnetic"}, "notes_on_the_results": {"notes": ["Holes: 290 mₑ at 4° from c, 1100 along b and 1300 at 4° from the normal to the bc plane, with a harmonic mean of 580. Their density-of-states mass, with all bands and valleys, is 25.6 mₑ. At the edge's own wavevector, the next band of its spin lies 1.36 eV lower. Among the states within 0.1 eV of the edge, that vertical distance is no smaller.", "The magnetic cell is twice as large as the crystal's primitive cell. That folds the bands, so the next band can be the same one, brought from another wavevector."], "on_the_method": {"known_error": "We have no test on magnets or on bands as narrow as its holes', whose masses depend strongly on the functional and the U, and whose real carriers often hop as small polarons."}}, "run_times": {"this_property": ["r²SCAN+U single point with band energies, 6 runs (40 atoms, 90 k-points, spin-polarised): from 49 s (bands at 1 k-point) to 5.0 min (bands at 320 k-points) on 16 vCPUs (AMD EPYC), summing to 18 min.", "BoltzTraP2, band interpolation and Boltzmann transport (40 atoms, 6 bands, 225 irreducible k-points): 4 s on 4 vCPUs (Intel Xeon).", "Together these used 4.7 vCPU-hours."]}}